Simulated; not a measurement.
{"material": "amorphous SiO₂/largely crystalline HfO₂ with an oxide layer of 50% Be and 50% Mg, at 10.9×10¹⁴ cations/cm²", "family": "thinner and thicker dipole layers between amorphous silica and largely crystalline hafnia", "design": {"dopant": "Be", "codopant": "Mg", "share": 50, "cations": 12}, "added_cations_1e14_per_cm2": {"Be": 5.44, "Mg": 5.44}, "method": "Learned potentials made this structure. NEP89 quenched the two films, and PET-MAD relaxed them, and then, with every mass set to 25 u, melted the middle of the stack at 5000 K, held it at 3200 K for 4.5 ps, cooled it to 1400 K in 9 ps and then to 100 K, and relaxed it. r²SCAN at 500 eV (PAW, Γ point, dipole correction) then relaxed it for up to 12 steps, towards 0.12 eV/Å. Atoms tagged 0 stayed where the potentials put them, and those tagged 2 moved as one body. The undoped stacks' and crystalline oxides' values were calculated beforehand in the DFT code, with the same PAW files. A threshold shift is the vacuum step of a blank, which is the same stack with a layer of HfO₂, less this stack's. The blank's layer has as many cations as this one. What HSE06 adds to the blank is taken from a blank with eight. No cell was tested for whether bonds still join the silica to the hafnia.", "check_against_measurements": "At this dose the method failed its check. With La, Al and Y, mean shifts from the blank were 0.37 V off, where predicting no shift gives 0.29, though the three came out in the measured order. From the stack with no layer, which wasn't the check's zero, they were 0.20 V off. The measured values were interpolated or scaled from other doses, and the other elements and quantities are unchecked at this one. No measured shift was compared for Be. Measured with Mg alone, in other stacks: −0.2 V (Ritzenthaler et al., ICICDT 2015) and −0.5 V (Sato et al., VLSI Symposium 2008), both at unknown doses.", "limits": "There is no silicon channel, gate metal or fixed charge, and the layer was put at the interface by hand. The potentials have no explicit long-range electrostatics. PET-MAD's energies favour large dipoles more than r²SCAN's do, so it probably exaggerates differences between layers. The slab's free faces can set its gap. The melt's height is fixed by an assumed volume for each oxide, which the added thickness mostly repeats.", "note": "This is one small glass. Its step scatters from glass to glass by 0.6 to 1.2 V, depending on the layer, so only the mean of many is a prediction. A state's shares are as the DFT code divides it among the atoms, and another division would give other shares.", "zero_of_the_shifts": "The blank only adds HfO₂ to HfO₂, which should shift nothing, yet its vacuum step lies 0.41 ± 0.05 V from that of the stack with no layer, for an unknown cause. So the zero of these shifts is unsure by about that much, and those from the blank were mostly more negative than the measured ones. This layer's mean shift is negative from the blank and positive from the stack with no layer, so the calculation doesn't show which way it moves a threshold.", "threshold_shift_of_all_cells_V": {"mean": -0.399, "standard_error": 0.084, "cells": 128, "mean_from_the_stack_with_no_layer": 0.011}, "r2SCAN": {"vacuum_step_hafnia_less_silica_eV": -1.175, "slab_gap_eV": 4.202, "highest_filled_state_shares": {"O": 0.91, "Si": 0.0, "Hf": 0.02, "Be": 0.02, "Mg": 0.04}, "lowest_empty_state_shares": {"O": 0.4, "Si": 0.0, "Hf": 0.59, "Be": 0.0, "Mg": 0.0}, "threshold_shift_V": -1.076, "largest_force_left_eV_per_angstrom": 0.089, "dopants": {"Be": {"effective_coordination_number": 3.26, "oxygen_bond_angstrom": 1.583, "share_of_its_oxygens_on_Si": 0.26, "share_of_its_oxygens_on_Hf": 0.68}, "Mg": {"effective_coordination_number": 3.87, "oxygen_bond_angstrom": 1.987, "share_of_its_oxygens_on_Si": 0.65, "share_of_its_oxygens_on_Hf": 0.3}}, "Si_O_Si_bridges": 42, "oxygens_on_one_Si": 12, "O_O_bonds": 0}, "structure_from_the_learned_potentials": {"cell_angstrom": [10.5, 10.5, 28.0], "elements": "O O O O O Si Si Si Si O Si Si O O O O O O O O Si Si O O Si Si O O O O Si O O Si Si O O Si O O Si Si Si Si O Si O O O O O O Si Si O O O Si O O O O O Si O O O O O Si O O Hf O Hf Hf Hf Hf O O O O O O O O O O O Hf O O O O O O O O O O O O O O Hf Hf Hf O O O O O Hf Hf Hf O O O O O Hf Hf Hf Hf Hf Hf O Hf O Hf Hf O O O O O Hf Hf O O Hf O O O O Be O Be Be Be O Be O Mg O O Mg Mg O O O Mg Mg Be O O O Mg", "tags": "011010011110010011100101011000111100001111111011100001110000000000111001221111211121211221222121121212211212212121211212122122221122111121222112111111111111111111111111", "positions_angstrom": [[1.5, 6.109, 8.408], [0.611, 1.104, 11.627], [9.773, 10.406, 13.598], [9.453, 1.032, 5.081], [2.554, 3.557, 14.184], [4.208, 8.184, 6.087], [9.647, 2.476, 5.876], [0.661, 7.401, 14.296], [9.042, 9.025, 13.095], [4.285, 9.995, 10.934], [6.994, 4.452, 9.333], [3.072, 6.487, 8.275], [7.533, 4.379, 7.778], [2.049, 3.262, 11.762], [8.498, 3.562, 5.463], [2.8, 2.696, 7.401], [2.222, 1.492, 9.682], [0.275, 3.262, 9.885], [5.358, 7.672, 11.546], [9.347, 2.106, 7.44], [7.524, 4.675, 6.191], [9.854, 4.53, 10.341], [7.769, 8.031, 7.52], [5.88, 3.432, 10.017], [6.704, 9.218, 7.55], [0.187, 6.988, 8.756], [8.316, 9.421, 11.683], [3.265, 4.152, 5.316], [8.193, 6.123, 5.807], [9.105, 8.671, 5.28], [1.32, 2.321, 10.712], [6.662, 3.866, 12.622], [9.076, 0.437, 9.595], [8.045, 0.309, 10.829], [9.963, 10.041, 5.593], [0.976, 9.902, 5.073], [5.645, 8.907, 6.365], [2.952, 1.328, 8.265], [6.538, 0.627, 10.415], [4.542, 2.639, 12.432], [5.064, 6.39, 10.607], [4.196, 8.759, 12.038], [9.941, 1.254, 12.734], [5.417, 3.721, 11.59], [9.763, 5.848, 9.464], [2.338, 2.895, 5.844], [8.527, 1.483, 11.88], [3.776, 6.703, 9.699], [6.393, 5.926, 9.729], [3.351, 7.867, 7.44], [0.69, 3.065, 5.712], [9.98, 10.101, 7.215], [4.397, 5.188, 5.954], [5.229, 10.411, 9.708], [5.876, 9.133, 8.946], [4.624, 5.131, 11.54], [5.934, 4.643, 5.751], [2.359, 10.478, 5.688], [3.961, 5.355, 7.523], [3.424, 9.337, 5.267], [2.252, 0.192, 7.321], [2.692, 1.472, 5.094], [4.458, 0.77, 8.529], [8.807, 7.499, 6.413], [10.143, 7.243, 7.276], [4.354, 6.725, 5.34], [0.38, 8.239, 9.681], [9.998, 4.729, 11.93], [8.294, 3.974, 10.231], [9.003, 0.622, 7.997], [7.481, 0.161, 7.567], [1.348, 5.968, 14.219], [3.941, 5.072, 22.498], [5.091, 3.321, 22.922], [8.363, 8.542, 18.795], [5.493, 3.47, 17.495], [0.52, 7.086, 17.501], [2.947, 1.603, 18.861], [10.34, 3.33, 22.927], [4.601, 1.638, 17.675], [4.142, 6.775, 18.92], [9.385, 6.567, 18.583], [2.648, 3.328, 22.873], [8.066, 8.426, 14.222], [5.411, 5.072, 21.109], [2.287, 2.205, 16.955], [9.28, 10.336, 19.416], [5.41, 8.574, 21.106], [10.337, 10.329, 22.921], [5.618, 10.472, 17.569], [7.895, 10.328, 22.872], [7.937, 8.578, 20.915], [5.412, 1.575, 21.104], [9.356, 3.515, 18.684], [2.646, 10.325, 22.869], [6.834, 5.074, 17.216], [1.694, 8.599, 14.526], [2.69, 1.58, 20.914], [4.857, 2.82, 15.642], [2.688, 8.579, 20.909], [10.152, 1.276, 17.671], [5.088, 10.324, 22.919], [5.085, 6.822, 22.921], [4.215, 5.142, 16.99], [5.574, 6.788, 17.329], [1.276, 10.33, 21.396], [3.447, 8.832, 15.432], [7.939, 5.076, 20.917], [10.336, 6.826, 22.922], [5.008, 7.385, 15.423], [7.894, 6.831, 22.872], [7.554, 7.985, 16.868], [6.529, 3.324, 21.397], [8.449, 1.625, 18.848], [1.279, 3.331, 21.398], [7.157, 1.704, 17.292], [6.853, 6.883, 19.21], [7.94, 1.58, 20.916], [6.867, 10.124, 19.084], [7.898, 3.328, 22.874], [2.903, 5.126, 18.77], [3.938, 8.573, 22.495], [9.189, 8.577, 22.5], [8.044, 5.061, 18.844], [6.525, 6.824, 21.397], [9.192, 5.076, 22.501], [2.644, 6.829, 22.865], [3.944, 1.574, 22.497], [1.566, 6.888, 19.266], [0.478, 3.104, 17.382], [6.527, 10.325, 21.396], [0.16, 8.579, 21.11], [1.545, 3.304, 19.265], [6.815, 3.344, 19.268], [4.588, 9.228, 13.549], [4.085, 3.522, 19.008], [9.192, 1.579, 22.501], [3.124, 8.608, 18.858], [0.162, 1.583, 21.11], [2.69, 5.074, 20.912], [1.274, 6.828, 21.394], [2.75, 8.148, 11.98], [4.732, 8.688, 17.444], [0.16, 5.078, 21.108], [4.065, 10.351, 19.163], [3.114, 3.088, 12.891], [10.286, 7.946, 12.903], [9.115, 2.815, 14.912], [8.557, 7.915, 15.682], [3.687, 1.751, 16.152], [3.7, 0.18, 15.873], [0.056, 10.34, 18.434], [9.99, 2.639, 13.54], [5.9, 2.709, 14.05], [10.032, 7.329, 15.534], [10.151, 8.881, 17.756], [1.077, 8.502, 11.359], [8.45, 3.515, 12.277], [1.502, 5.146, 17.187], [2.257, 8.13, 17.049], [6.506, 10.389, 15.707], [0.92, 4.239, 13.292], [2.743, 4.886, 15.517], [7.259, 1.211, 15.808], [9.921, 3.637, 15.844], [1.536, 10.371, 19.14], [7.72, 2.2, 14.74], [6.197, 8.8, 14.605]]}, "structure_after_r2SCAN": {"cell_angstrom": [10.5, 10.5, 28.0], "elements": "O O O O O Si Si Si Si O Si Si O O O O O O O O Si Si O O Si Si O O O O Si O O Si Si O O Si O O Si Si Si Si O Si O O O O O O Si Si O O O Si O O O O O Si O O O O O Si O O Hf O Hf Hf Hf Hf O O O O O O O O O O O Hf O O O O O O O O O O O O O O Hf Hf Hf O O O O O Hf Hf Hf O O O O O Hf Hf Hf Hf Hf Hf O Hf O Hf Hf O O O O O Hf Hf O O Hf O O O O Be O Be Be Be O Be O Mg O O Mg Mg O O O Mg Mg Be O O O Mg", "tags": "011010011110010011100101011000111100001111111011100001110000000000111001221111211121211221222121121212211212212121211212122122221122111121222112111111111111111111111111", "positions_angstrom": [[1.5, 6.109, 8.408], [0.599, 1.172, 11.618], [9.758, 10.481, 13.59], [9.453, 1.032, 5.081], [2.549, 3.71, 14.156], [4.208, 8.184, 6.087], [9.647, 2.476, 5.876], [0.648, 7.546, 14.282], [9.026, 9.111, 13.073], [4.264, 10.021, 10.905], [6.971, 4.482, 9.327], [3.072, 6.487, 8.275], [7.533, 4.379, 7.778], [2.034, 3.333, 11.735], [8.498, 3.562, 5.463], [2.8, 2.696, 7.401], [2.215, 1.526, 9.675], [0.25, 3.29, 9.87], [5.354, 7.726, 11.547], [9.347, 2.106, 7.44], [7.524, 4.675, 6.191], [9.816, 4.544, 10.332], [7.769, 8.031, 7.52], [5.835, 3.471, 9.986], [6.704, 9.218, 7.55], [0.183, 6.984, 8.753], [8.297, 9.49, 11.668], [3.265, 4.152, 5.316], [8.193, 6.123, 5.807], [9.105, 8.671, 5.28], [1.314, 2.37, 10.698], [6.632, 3.971, 12.565], [9.077, 0.481, 9.595], [8.039, 0.38, 10.822], [9.963, 10.041, 5.593], [0.976, 9.902, 5.073], [5.645, 8.907, 6.365], [2.952, 1.328, 8.265], [6.528, 0.672, 10.403], [4.516, 2.713, 12.428], [5.052, 6.445, 10.605], [4.189, 8.816, 12.036], [9.943, 1.326, 12.729], [5.38, 3.781, 11.557], [9.742, 5.851, 9.439], [2.338, 2.895, 5.844], [8.522, 1.551, 11.878], [3.767, 6.745, 9.692], [6.378, 5.961, 9.724], [3.351, 7.867, 7.44], [0.69, 3.065, 5.712], [9.98, 10.101, 7.215], [4.397, 5.188, 5.954], [5.235, 10.424, 9.703], [5.886, 9.143, 8.952], [4.586, 5.188, 11.522], [5.934, 4.643, 5.751], [2.359, 10.478, 5.688], [3.961, 5.355, 7.523], [3.424, 9.337, 5.267], [2.252, 0.192, 7.321], [2.692, 1.472, 5.094], [4.458, 0.77, 8.529], [8.807, 7.499, 6.413], [10.143, 7.243, 7.276], [4.354, 6.725, 5.34], [0.37, 8.236, 9.676], [9.964, 4.768, 11.918], [8.259, 3.995, 10.23], [9.003, 0.622, 7.997], [7.481, 0.161, 7.567], [1.298, 6.101, 14.188], [3.891, 5.395, 22.458], [5.041, 3.644, 22.883], [8.325, 8.858, 18.76], [5.44, 3.77, 17.474], [0.483, 7.394, 17.486], [2.89, 1.911, 18.824], [10.291, 3.654, 22.887], [4.542, 1.942, 17.644], [4.099, 7.074, 18.897], [9.346, 6.874, 18.564], [2.599, 3.652, 22.834], [8.032, 8.55, 14.199], [5.362, 5.396, 21.069], [2.248, 2.544, 16.913], [9.234, 10.656, 19.38], [5.361, 8.897, 21.067], [10.288, 10.653, 22.882], [5.56, 10.782, 17.525], [7.846, 10.651, 22.833], [7.888, 8.901, 20.875], [5.362, 1.899, 21.064], [9.3, 3.836, 18.621], [2.597, 10.649, 22.83], [6.784, 5.374, 17.19], [1.697, 8.733, 14.482], [2.641, 1.904, 20.875], [4.828, 3.109, 15.616], [2.639, 8.903, 20.87], [10.098, 1.587, 17.624], [5.038, 10.648, 22.88], [5.036, 7.146, 22.882], [4.157, 5.422, 16.974], [5.518, 7.07, 17.316], [1.227, 10.654, 21.357], [3.42, 9.1, 15.408], [7.89, 5.4, 20.878], [10.287, 7.15, 22.883], [4.97, 7.646, 15.427], [7.845, 7.154, 22.833], [7.538, 8.271, 16.835], [6.48, 3.648, 21.357], [8.399, 1.934, 18.809], [1.23, 3.654, 21.359], [7.111, 1.991, 17.243], [6.808, 7.198, 19.175], [7.891, 1.903, 20.876], [6.815, 10.437, 19.033], [7.848, 3.651, 22.834], [2.852, 5.422, 18.74], [3.889, 8.897, 22.456], [9.14, 8.901, 22.461], [7.995, 5.381, 18.812], [6.476, 7.148, 21.358], [9.143, 5.4, 22.462], [2.595, 7.153, 22.826], [3.894, 1.897, 22.458], [1.533, 7.206, 19.235], [0.416, 3.417, 17.338], [6.478, 10.649, 21.357], [0.111, 8.903, 21.071], [1.49, 3.62, 19.223], [6.773, 3.65, 19.222], [4.578, 9.383, 13.512], [4.043, 3.825, 18.999], [9.143, 1.903, 22.462], [3.09, 8.909, 18.829], [0.113, 1.906, 21.071], [2.64, 5.398, 20.873], [1.225, 7.152, 21.354], [2.761, 8.163, 12.002], [4.688, 8.99, 17.409], [0.111, 5.402, 21.069], [4.015, 10.663, 19.121], [3.091, 3.197, 12.87], [10.269, 8.036, 12.883], [9.142, 2.977, 14.889], [8.538, 8.122, 15.661], [3.634, 2.045, 16.108], [3.647, 0.474, 15.815], [0.004, 10.655, 18.388], [10.017, 2.696, 13.552], [5.859, 2.886, 14.036], [10.023, 7.546, 15.523], [10.109, 9.189, 17.724], [1.095, 8.481, 11.342], [8.422, 3.574, 12.32], [1.444, 5.45, 17.154], [2.212, 8.448, 17.029], [6.46, 10.663, 15.648], [0.898, 4.345, 13.281], [2.719, 5.072, 15.479], [7.24, 1.467, 15.778], [9.9, 3.915, 15.755], [1.474, 10.7, 19.101], [7.719, 2.427, 14.693], [6.188, 9.02, 14.611]]}, "run_times": ["melt and quench of 2 cells with the learned potential PET-MAD, 64 runs (168 atoms): 2,767 to 6,503 s each on 4 vCPUs (AMD EPYC, Intel Xeon).", "r²SCAN relaxation, 128 runs (168 atoms): 121 to 727 s each on 16 vCPUs (AMD EPYC, Intel Xeon).", "HSE06 single point, 4 runs (168 atoms): 395 to 955 s each on 16 vCPUs (AMD EPYC, Intel Xeon)."]}